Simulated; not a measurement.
{"formula": "HfZrSnC", "space_group": "P6_3mc", "property": "Bader charges", "method": {"name": "r²SCAN, with Bader's analysis of the density", "program": "our DFT code", "known_error": "In our tests on over 100 crystals, our DFT code's and VASP's mean charges of an element differed by 0.01 e in the median, and by about 0.3 e at most, in perchlorates, where our DFT code's match a calculation with all the electrons."}, "notes": ["A Bader charge is not an oxidation state: in a salt it's usually smaller, and in an alloy it also counts how the atoms share the space.", "Our own script averages the atoms' charges, and gives any maximum of the density on a bond between two like atoms of a non-metal or metalloid to those atoms.", "Electrons between the atoms, as in an electride, count as an atom's unless the density has a maximum there.", "The values leave out spin–orbit coupling."], "structure": {"cell": {"a": 3.35, "c": 14.563}, "sites": [["Hf", "2b", "1/3", "2/3", 0], ["Zr", "2b", "1/3", "2/3", 0.3299], ["Sn", "2b", "1/3", "2/3", 0.664], ["C", "2a", 0, 0, 0.4182]], "relaxed_in": "r²SCAN", "starting_structure": "a calculated one from the Open Quantum Materials Database"}, "values": {"mean_charges_e": {"Hf": 1.66, "Zr": 1.58, "Sn": -1.0, "C": -2.25}, "mean_basin_volumes_Å3": {"Hf": 13.8, "Zr": 14.2, "Sn": 28.2, "C": 14.6}}, "ground_state": {"method": "r²SCAN", "program": "our DFT code", "energy_above_hull_meV_per_atom": 8, "magnetic_order": "none"}, "run_times": {"this_property": ["Our DFT code, r²SCAN single point with Bader charges (8 atoms, 900 k-points): 30 s on 4 vCPUs (AMD EPYC)."]}}